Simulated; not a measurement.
{"formula": "Fe2NiPd9", "space_group": "P4/mmm", "property": "magnetic moments under pressure", "method": {"name": "r²SCAN, from cells of slightly less and more volume with the shape and atoms relaxed, at 0 K", "program": "dft", "known_error": "In our tests of r²SCAN on three strongly magnetic metals, the net moment's fall with pressure was within 12% of the measured one in two of them, but three times too small in YFe₂, and in 29 crystals whose d ln m/d ln V was 1 or more, another meta-GGA found no magnetic order in half, and typically differed by a factor of two in the rest."}, "notes": ["The remaining notes are on the crystal's structure and ground state.", "r²SCAN puts the magnetic metals Cr, Fe and Co too low in energy beside many of their compounds, so one that has been made can seem unstable, most of all where that element is among its competing phases.", "r²SCAN can give a metal moments that are too large, or that the real one lacks, and can choose the wrong order."], "caution": "Some of these results are doubtful; see the notes after them.", "structure": {"cell": {"a": 3.856, "c": 11.516}, "sites": [["Fe", "2g", 0, 0, 0.3296], ["Ni", "1a", 0, 0, 0], ["Pd", "1c", 0.5, 0.5, 0], ["Pd", "2e", 0, 0.5, 0.5], ["Pd", "2h", 0.5, 0.5, 0.3334], ["Pd", "4i", 0, 0.5, 0.1671]], "relaxed_in": "r²SCAN", "starting_structure": "a calculated one from the Alexandria database"}, "values": {"log_moment_slope_with_log_volume": 0.24, "hydrostatic_bulk_modulus_GPa": 175}, "ground_state": {"method": "r²SCAN", "program": "dft", "energy_above_hull_meV_per_atom": 38, "magnetic_order": "ferromagnetic"}, "notes_on_the_results": {"notes": ["With 2% less and more volume (steps of 0.02 in ln V), and the shape and atoms relaxed, in the same magnetic order, the pressure changes by +3.54 and −3.46 GPa, which is a bulk modulus of 175 GPa. Each 1% of volume changes a by 0.33% and c by 0.34%.", "The integral of the spin density's size, which is 1.01 μB per atom, changes by −0.70% when squeezed and by +0.25% when stretched, so d ln m/d ln V is 0.24. The net moment changes by −0.059 and +0.006 μB per formula unit.", "Its elastic constants didn't settle whether the structure is mechanically stable, and these results are for it with its symmetry kept."]}, "run_times": {"this_property": ["r²SCAN relaxation in a fixed cell, 7 runs (12 atoms, 486 k-points, spin-polarised): from 37 s (1 step) to 94 s (4 steps) on 16 vCPUs (Intel Xeon), summing to 7.8 min."]}}